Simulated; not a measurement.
{"material": "Pmmn Cu₃Al(001) on I4₁md NbAs(101)", "family": "joints between two conductors", "design": {"substrate": "NbAs", "film": "Cu3Al", "fit": 1}, "method": "One abrupt interface between two stoichiometric slabs in vacuum, at 0 K, with the film strained to the substrate. Indices are on the axes of each space group's standard setting. Each crystal was relaxed beforehand in r²SCAN+rVV10 in VASP. The learned potential PET-MAD ranked its faces and endings, and with D3 chose the arrangement, and but for magnetic metals and some other magnets set the film's thinning and inner displacements and each slab's far face, which DFT holds as they are. r²SCAN+rVV10 in our DFT code (PAW, 480 eV, dipole correction) relaxed up to 6 Å on each side of the interface, and the same atoms of each slab alone, for up to three pairs of endings. The values are those of the pair with the highest work of separation less the cost of its two cuts, which is the potential's less what the bare slabs gain in DFT.", "check_against_measurements": {"summary": "The works were compared with published values for 30 pairs. The 6 pairs of solid elements, whose values rest on estimated surface energies, were 0.27 J/m² off (root mean square), but the 24 of a metal on a carbide, nitride or boride, mostly measured as liquid drops and then raised by 28% (the median by which the solid metals' calculated surface energies exceed their liquids' measured surface tensions), were 1.3 J/m² too high on average, and their differences hardly beat predicting none (1.15 against 1.26 J/m²). The work functions of 41 faces, nearly all of elements, were 0.31 eV off, and 0.11 eV too low on average. Works between other compounds, and the distance, are unchecked. About a fifth of the library was added after this comparison: most of its magnets, ordered alloys and semimetals, every crystal of over 24 atoms, and those with Pr, Nd or a noble gas.", "properties": {"work of separation": {"bar": "missed, with an error in a change of 1.18 J/m², against a bar of 0.45 and 1.44 for predicting no change", "least_change_taken_as_resolved": "1.45 J/m²"}, "contact potential": {"bar": "missed, with an error in a change of 0.41 eV, against a bar of 0.30 and 0.82 for predicting no change", "least_change_taken_as_resolved": "0.45 eV"}}}, "warnings": ["Nothing tests how far the two crystals would react in time, or whether this interface could be grown. Other faces, endings or oxygen contents can give very different values."], "caution": "Some of these results are doubtful; see the notes after them.", "substrate": {"formula": "NbAs", "space_group": "I4_1md", "lattice_lengths_A": [3.454, 3.454, 11.718], "face": "(101)", "cells_in_the_ending": 1, "outer_planes_before_relaxing": "As, Nb at 0.6 Å, Nb at 1.4 Å, As at 2.5 Å", "on_the_relaxed_bare_face": "each element's outermost atom lies at a depth of 0.0 Å for As and 0.6 Å for Nb", "bare_work_function_eV": 4.47}, "film": {"formula": "Cu3Al", "space_group": "Pmmn", "lattice_lengths_A": [4.175, 5.096, 4.498], "face": "(001)", "cells_in_the_ending": 1, "outer_planes_before_relaxing": "Cu₂, CuAl at 0.8 Å, CuAl at 2.3 Å", "on_the_relaxed_bare_face": "each element's outermost atom lies at a depth of 0.0 Å for Cu and 0.6 Å for Al", "note": "The lattice lengths are the unstrained crystal's, and the bare levels the strained film's.", "bare_work_function_eV": 4.78}, "fit": "4 cells of Cu₃Al(001) on 4 of NbAs(101), with [1-10] along [1-1-1], in 84.4 Å² and 160 atoms; the film is strained by +2.9% and −3.7% in the plane and +0.8% along its normal", "values": {"work_of_separation_J_per_m2": 2.44, "shortest_distance_across_A": 2.25, "contact_potential_eV": 0.31}, "standard_errors": {}, "definitions": {"work_of_separation_J_per_m2": "The energy to part the interface into two relaxed slabs, with the film still strained.", "shortest_distance_across_A": "The shortest distance between an atom of the substrate and one of the film.", "contact_potential_eV": "The film's work function less the substrate's, on the bare faces that join."}, "search": ["the learned potential PET-MAD, with D3's dispersion, relaxed 32 placings of 4 pairs of endings, and has a work of separation of 2.91 J/m² for this one", "NbAs ends, before relaxing and in one cell of its face, in As, Nb at 0.6 Å, Nb at 1.4 Å, As at 2.5 Å", "Cu₃Al ends, before relaxing and in one cell of its face, in Cu₂, CuAl at 0.8 Å, CuAl at 2.3 Å"], "other_endings": ["in the same DFT with Cu₃Al ending in CuAl, Cu₂ at 0.8 Å, Cu₂ at 2.2 Å, which ranks 0.13 J/m² behind: contact potential +0.01 eV and work of separation 2.33 J/m², with a bare work function of 4.48 eV for Cu₃Al and Al–As nearest across (its joined cell's furthest atom, of Cu, moved 1.25 Å; less sure, for a rearranged joined cell)", "in the same DFT with NbAs ending in As, As at 0.8 Å, Nb at 1.4 Å, Nb at 2.2 Å, which ranks 0.63 J/m² behind: contact potential −0.58 eV and work of separation 1.98 J/m², with a bare work function of 5.36 eV for NbAs and Cu–As nearest across (its joined cell's furthest atom, of Cu, moved 0.52 Å)"], "bonding": "shortest distance across 2.25 Å (Cu–As, the film's atom first); contacts within 1.17 times their covalent radii and 0.7 Å of both atoms' shortest: Cu–As 11.9 per nm² at 2.25–2.72 Å, Cu–Nb 17.8 per nm² at 2.55–3.30 Å, Al–As 1.2 per nm² at 2.71 Å, Al–Nb 4.7 per nm² at 2.86–3.08 Å", "structure": {"cell_A": [[1.727, 6.108, 0.0], [-12.087, 6.108, 0.0], [0.0, 0.0, 40.32]], "symbols": "As Nb Nb As As Nb Nb As As Nb Nb As As Nb Nb As As Nb Nb As As Nb Nb As As Nb Nb As As Nb Nb As As Nb Nb As As Nb Nb As As Nb Nb As As Nb Nb As As Nb Nb As As Nb Nb As As Nb Nb As As Nb Nb As Cu Cu Cu Al Al Cu Cu Cu Cu Cu Cu Al Al Cu Cu Cu Cu Cu Cu Al Al Cu Cu Cu Cu Cu Cu Al Al Cu Cu Cu Cu Cu Cu Al Al Cu Cu Cu Cu Cu Cu Al Al Cu Cu Cu Cu Cu Cu Al Al Cu Cu Cu Cu Cu Cu Al Al Cu Cu Cu Cu Cu Cu Al Al Cu Cu Cu Cu Cu Cu Al Al Cu Cu Cu Cu Cu Cu Al Al Cu Cu Cu Cu Cu Cu Al Al Cu Cu Cu", "substrate_atoms": 64, "positions_from_the_learned_potential_A": [[-8.66, 4.73, 7.27], [-6.91, 8.69, 8.54], [-8.64, 11.31, 9.23], [-8.63, 7.14, 9.76], [-6.91, 9.96, 10.69], [-6.91, 7.56, 11.75], [-8.63, 10.37, 12.59], [-8.63, 6.15, 13.14], [-6.91, 8.96, 13.97], [-6.92, 6.56, 15.04], [-8.63, 9.39, 15.89], [-8.64, 5.17, 16.5], [-6.89, 7.92, 17.19], [-10.36, 5.7, 18.47], [-8.65, 8.29, 18.98], [-6.98, 10.2, 19.75], [-5.2, 4.73, 7.27], [-3.45, 8.69, 8.54], [-6.91, 5.2, 9.23], [-5.18, 7.14, 9.76], [-5.18, 3.85, 10.69], [-3.45, 7.56, 11.75], [-6.91, 4.26, 12.59], [-5.18, 6.15, 13.14], [-5.18, 2.85, 13.97], [-3.46, 6.59, 15.08], [-5.17, 9.39, 15.9], [-5.2, 5.18, 16.43], [-3.41, 8.01, 17.32], [-6.89, 5.58, 18.44], [-5.31, 8.28, 19.15], [-5.12, 3.96, 19.55], [-10.38, 10.84, 7.27], [-10.36, 8.69, 8.54], [-0.0, 5.2, 9.23], [0.0, 1.04, 9.76], [-10.36, 9.96, 10.69], [-10.36, 7.56, 11.75], [-0.0, 4.26, 12.59], [0.0, 0.04, 13.14], [-10.36, 8.96, 13.97], [-10.35, 6.56, 15.05], [-0.01, 3.33, 15.88], [-10.34, 11.3, 16.47], [-10.41, 7.97, 17.18], [0.06, 5.72, 18.39], [0.01, 2.29, 19.12], [-10.34, 10.17, 19.53], [-1.75, 4.73, 7.27], [-1.72, 2.58, 8.54], [-3.46, 5.2, 9.23], [-1.73, 7.14, 9.76], [-1.73, 3.85, 10.69], [-1.73, 1.45, 11.75], [-3.45, 4.26, 12.59], [-1.73, 6.15, 13.14], [-1.73, 2.85, 13.97], [0.01, 6.58, 15.07], [-3.45, 3.32, 15.89], [-1.72, 5.22, 16.45], [-1.74, 1.91, 17.23], [-3.51, 5.67, 18.35], [-3.28, 2.1, 19.33], [-1.74, 4.22, 19.39], [-0.78, 6.56, 33.05], [-3.58, 2.76, 33.05], [-0.02, 0.08, 32.41], [-1.1, 2.37, 32.49], [-0.23, 5.43, 30.89], [-3.04, 1.61, 30.88], [-0.56, 1.24, 30.15], [-1.63, 3.51, 30.15], [-0.77, 6.58, 28.69], [-3.58, 2.75, 28.69], [-0.02, 0.08, 27.93], [-1.1, 2.37, 27.91], [-0.23, 5.43, 26.48], [-3.04, 1.61, 26.47], [-0.54, 1.23, 25.72], [-1.64, 3.54, 25.71], [-0.79, 6.58, 24.29], [-3.6, 2.76, 24.27], [-0.02, 0.11, 23.54], [-1.08, 2.35, 23.57], [-0.25, 5.44, 22.04], [-3.08, 1.6, 22.09], [-0.69, 1.19, 21.31], [-1.64, 3.43, 21.51], [-4.67, 5.03, 33.05], [-5.74, 7.34, 33.05], [-2.18, 4.66, 32.41], [-3.26, 6.95, 32.49], [-4.12, 3.9, 30.89], [-5.2, 6.19, 30.88], [-2.72, 5.82, 30.15], [-3.79, 8.09, 30.15], [-4.66, 5.05, 28.69], [-5.74, 7.33, 28.69], [-2.18, 4.67, 27.93], [-3.25, 6.96, 27.91], [-4.12, 3.9, 26.48], [-5.2, 6.19, 26.47], [-2.73, 5.82, 25.69], [-3.79, 8.11, 25.69], [-4.66, 5.05, 24.27], [-5.71, 7.35, 24.3], [-2.19, 4.7, 23.51], [-3.32, 6.92, 23.42], [-4.09, 4.0, 22.04], [-5.1, 6.09, 20.8], [-2.55, 5.86, 21.08], [-3.66, 8.08, 21.24], [-6.83, 9.61, 33.05], [-9.62, 5.82, 33.05], [-6.06, 3.13, 32.41], [-7.14, 5.43, 32.49], [-6.28, 8.48, 30.89], [-9.08, 4.66, 30.88], [-6.6, 4.29, 30.15], [-7.68, 6.57, 30.15], [-6.81, 9.63, 28.69], [-9.62, 5.81, 28.69], [-6.06, 3.14, 27.93], [-7.14, 5.43, 27.91], [-6.28, 8.48, 26.48], [-9.08, 4.67, 26.47], [-6.62, 4.28, 25.65], [-7.67, 6.57, 25.66], [-6.82, 9.61, 24.12], [-9.63, 5.82, 24.29], [-6.04, 3.14, 23.46], [-7.03, 5.48, 23.39], [-6.08, 8.18, 22.02], [-9.1, 5.04, 22.06], [-6.78, 4.24, 21.28], [-7.6, 6.68, 20.92], [-10.71, 8.09, 33.05], [0.31, 4.29, 33.05], [-8.22, 7.72, 32.41], [-9.3, 10.01, 32.49], [-10.16, 6.96, 30.89], [0.84, 3.14, 30.88], [-8.76, 8.87, 30.15], [-9.84, 11.15, 30.15], [-10.7, 8.1, 28.69], [0.3, 4.28, 28.69], [-8.22, 7.72, 27.93], [-9.3, 10.01, 27.91], [-10.16, 6.96, 26.48], [0.85, 3.14, 26.47], [-8.73, 8.84, 25.67], [-9.84, 11.16, 25.72], [-10.67, 8.1, 24.21], [0.3, 4.27, 24.25], [-8.24, 7.62, 23.38], [-9.3, 10.04, 23.57], [-10.16, 7.15, 21.09], [0.87, 3.13, 21.96], [-8.54, 9.06, 21.5], [-9.81, 11.31, 21.46]], "relaxed_positions_A": [[-8.66, 4.73, 7.27], [-6.91, 8.69, 8.54], [-8.64, 11.31, 9.23], [-8.63, 7.14, 9.76], [-6.91, 9.96, 10.69], [-6.91, 7.56, 11.75], [-8.63, 10.37, 12.59], [-8.63, 6.15, 13.14], [-6.91, 8.96, 13.97], [-6.92, 6.56, 15.06], [-8.64, 9.39, 15.89], [-8.64, 5.16, 16.51], [-6.92, 7.93, 17.24], [-10.36, 5.69, 18.48], [-8.66, 8.36, 19.05], [-6.97, 10.24, 19.81], [-5.2, 4.73, 7.27], [-3.45, 8.69, 8.54], [-6.91, 5.2, 9.23], [-5.18, 7.14, 9.76], [-5.18, 3.85, 10.69], [-3.45, 7.56, 11.75], [-6.91, 4.26, 12.59], [-5.18, 6.15, 13.14], [-5.18, 2.85, 13.97], [-3.46, 6.6, 15.09], [-5.18, 9.38, 15.92], [-5.2, 5.17, 16.44], [-3.43, 8.0, 17.36], [-6.89, 5.57, 18.44], [-5.32, 8.33, 19.18], [-5.12, 3.97, 19.59], [-10.38, 10.84, 7.27], [-10.36, 8.69, 8.54], [-0.0, 5.2, 9.23], [0.0, 1.04, 9.76], [-10.36, 9.96, 10.69], [-10.36, 7.56, 11.75], [0.0, 4.26, 12.59], [0.0, 0.04, 13.14], [-10.36, 8.96, 13.97], [-10.35, 6.57, 15.06], [0.0, 3.31, 15.89], [-10.33, 11.3, 16.47], [-10.38, 7.97, 17.22], [0.04, 5.68, 18.35], [0.05, 2.3, 19.15], [-10.38, 10.24, 19.62], [-1.75, 4.73, 7.27], [-1.72, 2.58, 8.54], [-3.46, 5.2, 9.23], [-1.73, 7.14, 9.76], [-1.73, 3.85, 10.69], [-1.73, 1.45, 11.75], [-3.45, 4.26, 12.59], [-1.73, 6.15, 13.14], [-1.73, 2.85, 13.97], [0.01, 6.59, 15.07], [-3.46, 3.3, 15.91], [-1.73, 5.21, 16.44], [-1.72, 1.91, 17.28], [-3.51, 5.63, 18.34], [-3.29, 2.12, 19.34], [-1.74, 4.23, 19.43], [-0.77, 6.58, 33.17], [-3.57, 2.78, 33.16], [-0.01, 0.1, 32.52], [-1.09, 2.39, 32.61], [-0.23, 5.45, 31.01], [-3.03, 1.63, 30.99], [-0.55, 1.25, 30.26], [-1.62, 3.53, 30.27], [-0.76, 6.6, 28.81], [-3.57, 2.77, 28.81], [-0.01, 0.1, 28.04], [-1.09, 2.39, 28.03], [-0.22, 5.45, 26.6], [-3.03, 1.63, 26.58], [-0.53, 1.25, 25.8], [-1.64, 3.56, 25.8], [-0.79, 6.61, 24.38], [-3.58, 2.78, 24.36], [-0.01, 0.13, 23.62], [-1.08, 2.37, 23.62], [-0.26, 5.47, 22.12], [-3.09, 1.66, 22.14], [-0.69, 1.22, 21.34], [-1.64, 3.48, 21.55], [-4.66, 5.05, 33.17], [-5.73, 7.36, 33.16], [-2.17, 4.68, 32.52], [-3.25, 6.97, 32.61], [-4.11, 3.92, 31.01], [-5.19, 6.21, 30.99], [-2.71, 5.84, 30.26], [-3.78, 8.11, 30.27], [-4.65, 5.07, 28.81], [-5.73, 7.35, 28.81], [-2.17, 4.68, 28.04], [-3.24, 6.97, 28.03], [-4.11, 3.92, 26.6], [-5.19, 6.21, 26.58], [-2.72, 5.83, 25.78], [-3.78, 8.13, 25.78], [-4.64, 5.07, 24.37], [-5.7, 7.36, 24.42], [-2.19, 4.72, 23.57], [-3.32, 6.94, 23.48], [-4.11, 4.07, 22.09], [-5.11, 6.13, 20.72], [-2.54, 5.91, 21.07], [-3.66, 8.11, 21.29], [-6.82, 9.63, 33.17], [-9.61, 5.84, 33.16], [-6.05, 3.15, 32.52], [-7.14, 5.44, 32.61], [-6.27, 8.5, 31.01], [-9.08, 4.68, 30.99], [-6.6, 4.31, 30.26], [-7.67, 6.58, 30.27], [-6.81, 9.65, 28.81], [-9.61, 5.82, 28.81], [-6.05, 3.16, 28.04], [-7.13, 5.45, 28.03], [-6.27, 8.5, 26.6], [-9.07, 4.68, 26.58], [-6.62, 4.29, 25.73], [-7.66, 6.59, 25.76], [-6.81, 9.62, 24.17], [-9.62, 5.83, 24.39], [-6.02, 3.16, 23.53], [-7.0, 5.5, 23.46], [-6.04, 8.14, 22.11], [-9.09, 5.06, 22.13], [-6.78, 4.25, 21.36], [-7.6, 6.7, 20.92], [-10.7, 8.1, 33.17], [0.32, 4.31, 33.16], [-8.21, 7.73, 32.52], [-9.29, 10.02, 32.61], [-10.15, 6.97, 31.01], [0.85, 3.16, 30.99], [-8.75, 8.89, 30.26], [-9.83, 11.17, 30.27], [-10.69, 8.12, 28.81], [0.31, 4.3, 28.81], [-8.21, 7.74, 28.04], [-9.29, 10.03, 28.03], [-10.15, 6.97, 26.6], [0.86, 3.16, 26.58], [-8.71, 8.85, 25.76], [-9.84, 11.18, 25.81], [-10.66, 8.12, 24.31], [0.31, 4.29, 24.34], [-8.23, 7.62, 23.45], [-9.3, 10.05, 23.65], [-10.16, 7.18, 21.17], [0.87, 3.16, 22.02], [-8.49, 9.06, 21.59], [-9.8, 11.33, 21.55]], "largest_force_eV_per_A": 0.048}, "notes_on_the_results": {"warnings": ["The joined cell has rearranged, moving an atom of Cu in Cu₃Al by 1.3 Å, and another search could end elsewhere."]}, "run_times": ["structure search with the learned potential PET-MAD and D3 (160 atoms): 345 s on 16 vCPUs (AMD EPYC).", "r²SCAN+rVV10 relaxation of a slab in our DFT code, 7 runs (64 to 160 atoms): 71 to 1,497 s each on 16 vCPUs (AMD EPYC, Intel Xeon).", "r²SCAN+rVV10 single point of a slab in our DFT code, 3 runs (160 atoms): 398 to 664 s each on 60 vCPUs (Intel Xeon).", "r²SCAN+rVV10 single point of a slab in our DFT code, 4 runs (64 to 96 atoms): 94 to 189 s each on 16 vCPUs (AMD EPYC)."]}